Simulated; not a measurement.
{"formula": "CdSO3", "space_group": "P2_1/c", "property": "spin–orbit splittings at the band edges", "method": {"name": "r²SCAN with spin–orbit coupling", "program": "dft", "known_error": "In our tests on 11 semiconductors with no atom heavier than tellurium, r²SCAN's split-off energies were typically 5% under the measured ones (in Carrier and Wei, arXiv:cond-mat/0403409), while its gaps are usually too narrow, and its spin splittings have had only one test against measurement (Sakano et al., arXiv:1205.3005)."}, "notes": ["The bands, and so the gap, were made self-consistent with spin–orbit coupling, with no atom moved.", "The crystal has an inversion, which with time reversal keeps every level twofold, so no band's spins are split.", "Coordinates of k are in the reciprocal axes of the conventional cell.", "The remaining notes are on the crystal's structure and ground state.", "The gap in r²SCAN is typically 20 to 30% too narrow, by our tests."], "structure": {"cell": {"a": 4.457, "b": 8.681, "c": 7.203, "beta": 95.02}, "sites": [["Cd", "4e", 0.2412, 0.2107, 0.4887], ["S", "4e", 0.265, 0.5789, 0.2852], ["O", "4e", 0.0683, 0.1089, 0.1906], ["O", "4e", 0.2972, 0.0969, 0.7733], ["O", "4e", 0.286, 0.6311, 0.0814]], "relaxed_in": "r²SCAN", "starting_structure": "a calculated one from the Materials Project"}, "values": {"r²SCAN_gap_without_the_coupling_eV": 3.93, "r²SCAN_gap_with_the_coupling_eV": 3.93, "valence_top_at": "zone-boundary point k = (0.5, 0, 0)", "conduction_bottom_at": "near k = (0.21, 0, 0.29)", "valence_spin_splitting_meV": 0, "valence_spin_splitting_coefficient_α_eV_Å": 0, "conduction_spin_splitting_meV": 0, "conduction_spin_splitting_coefficient_α_eV_Å": 0}, "ground_state": {"method": "r²SCAN", "program": "dft", "energy_above_hull_meV_per_atom": 106, "magnetic_order": "none"}, "notes_on_the_results": {"notes": ["Without the coupling, neither edge is a threefold level that lies clear of the other bands, so no split-off energy is given."]}, "run_times": {"this_property": ["r²SCAN+SOC single point with band energies (20 atoms, 45 k-points, with a search for the band edges over many further k-points): 17 s on 16 vCPUs (AMD EPYC)."]}}